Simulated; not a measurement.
{"material": "Fd-3m MgAl₂O₄(100) on Fm-3m Rh(100)", "what": "A dielectric film's permittivity, and the inverse capacitance of its ideal interface, calculated in r²SCAN+rVV10", "check_against_measurements": "The interface capacitance from this method failed its check against measurements, so it is only an ideal, abrupt interface's and shouldn't be taken for a real device's. On six measured capacitors it did worse than guessing, being about 60 m²/F too low for two of amorphous Al₂O₃, for which sapphire stood in, and from 7 too low to 9 too high for the others. The permittivities were far better than guessing, but also missed the bars that were set beforehand: the static one through a few crystals with soft modes, and the electronic one narrowly.", "cell": {"method": "Both lattices are from r²SCAN+rVV10 in VASP, and the electrode is strained to fit the film. This is the pair's smallest fit, whose faces needn't be those that would grow. The learned potential PET-MAD, with D3's dispersion, relaxed 32 placings and chose the endings and how the two lie. r²SCAN+rVV10 in our DFT code then relaxed the stack to 0.01 eV/Å, within any symmetry that it nearly had, and with the electrode's last 3 Å held where that potential left it. The DFT runs have no spin. It wasn't searched for unstable modes, and nothing tests whether the two would react.", "film": {"bulk_lattice_lengths_A": [8.062, 8.062, 8.062], "atoms": 77, "thickness_between_outer_atoms_A": 22.7, "plane_at_the_interface_before_relaxing": "2 O and 1 Al"}, "electrode": {"bulk_lattice_lengths_A": [3.795, 3.795, 3.795], "atoms": 30, "thickness_between_outer_atoms_A": 10.0, "plane_at_the_interface_before_relaxing": "5 Rh", "strain_in_the_plane": "−5.0% and −5.0%"}, "shortest_distance_across": "2.09 Å, from the electrode's Rh to the film's O"}, "definitions": "The permittivity is along the film's normal. For a film of thickness t, 1/C per area is t/(ε ε₀) plus this one interface's inverse capacitance, and a capacitor's other interface adds its own. t counts from where the film would begin if all its atoms had the density of its middle, and each Å by which that plane is moved into the film adds 11.29/ε m²/F. A negative value only means that the film acts thinner than t. The added oxide thickness is the same quantity in Å of SiO₂. The electrode's imperfect screening is included. A small part of that, the Fermi level's rise within its bands, was worked out from its levels outside the program. Here t counts from 1.62 Å above the electrode's highest atom. Our DFT code's own output counts t from the input's dielectric_boundary, midway between the two sides, and lacks that small part, so it prints another value.", "with_relaxed_ions": {"method": "r²SCAN+rVV10, on 5×5 k-points with 0.15 eV of Gaussian smearing. A charged sheet over the film draws in 3×10¹² electrons per cm², and the values come from a straight line through the potential's change in the film. The ions relax in its field, at 0 K, with the film free along its normal and in shear but clamped in its plane. Constant forces cancel those that the first relaxation left.", "program": "Our DFT code (PAW, 500 eV)", "known_error": "The permittivity was a median of 4% from measurements at room temperature, on 39 crystals, but four of the five measured above 30 came out 18 to 110% too high. The inverse capacitance failed its check, and in trials on about 40 stacks a thicker film, a tighter relaxation or an electrode's finer k-mesh moved it by up to 0.8 m²/F, but for one that then fell into another structure.", "warnings": ["Some of these results are doubtful; see the notes after them."], "errors_from_the_lines_bend_and_any_leak_alone": {"permittivity": 0.1, "inverse_capacitance_m2_per_F": 0.3}, "static_permittivity": 7.97, "inverse_interface_capacitance_m2_per_F": 0.5, "added_oxide_thickness_A": 0.2, "notes_on_the_results": {"warnings": ["The gate stack's results may be inaccurate because the permittivity varies by 1.5% near the middle of the film. Use a thicker film of one material."]}}, "with_frozen_ions": {"method": "r²SCAN+rVV10, on 5×5 k-points with 0.15 eV of Gaussian smearing. A charged sheet over the film draws in 3×10¹² electrons per cm², and the values come from a straight line through the potential's change in the film. The ions are frozen.", "program": "Our DFT code (PAW, 500 eV)", "known_error": "The permittivity was 5% too high on average, against 36 measured crystals. This inverse capacitance wasn't compared with measurements. A k-mesh twice as fine moved it by up to 0.3 m²/F on ten electrodes. VASP repeated it within 0.5 on five of the six stacks that had a value in both codes.", "errors_from_the_lines_bend_and_any_leak_alone": {"permittivity": 0.005, "inverse_capacitance_m2_per_F": 0.08}, "electronic_permittivity": 2.94, "inverse_interface_capacitance_m2_per_F": 0.5, "added_oxide_thickness_A": 0.2}, "bulk_crystal": {"method": "The dielectric response of the film's bulk crystal in r²SCAN+rVV10, along the film's normal, at 0 K and in a fixed cell", "program": "our DFT code", "known_error": "Against measurements, the electronic value was 5% too high on average (41 crystals). The static one was a median of 5% off (43), but up to 60% too high where a mode is soft, and over three times too high in rutile.", "pressure_at_this_lattice_GPa": 0.7, "static_permittivity": 7.88, "electronic_permittivity": 2.94}, "structure": {"about": "As relaxed above. The first 77 atoms are the film's.", "cell_in_the_plane_A": [[5.7, 0.0], [0.0, 5.7]], "symbols": "O Al O Mg O O Al Al O O Mg O O Al Al O O Mg O O Al Al O O Mg O O Al Al O O Mg O O Al Al O O Mg O O Al Al O O Mg O O Al Al O O Mg O O Al Al O O Mg O O Al Al O O Mg O O Al Al O O Mg O Al O Rh Rh Rh Rh Rh Rh Rh Rh Rh Rh Rh Rh Rh Rh Rh Rh Rh Rh Rh Rh Rh Rh Rh Rh Rh Rh Rh Rh Rh Rh", "positions_A": "3.94 0.21 40.23; 2.62 0.96 39.61; 1.05 1.59 39.67; 5.41 0.09 39.08; 2.57 3.81 37.99; 2.75 1.36 37.86; 1.14 2.60 37.95; 4.00 2.74 37.62; 5.37 1.42 37.61; 5.44 3.96 37.86; 2.67 5.39 36.83; 4.22 2.76 35.81; 1.04 2.70 35.94; -0.17 4.14 35.80; 5.49 1.27 35.77; 1.09 5.54 35.70; 4.23 5.53 35.67; 2.59 2.68 34.77; -0.19 1.11 33.88; -0.17 4.27 33.87; 4.08 -0.18 33.77; 1.23 -0.16 33.76; 2.65 4.26 33.65; 2.65 1.10 33.65; -0.20 2.69 32.76; 1.38 -0.16 31.85; 3.93 -0.17 31.86; 2.65 1.26 31.74; 2.65 4.11 31.74; 3.92 2.68 31.63; 1.38 2.68 31.63; 5.50 -0.17 30.73; 2.65 3.96 29.83; 2.65 1.41 29.83; 1.23 2.68 29.72; 4.08 2.68 29.72; -0.20 1.41 29.61; 5.50 3.96 29.61; 2.65 -0.17 28.71; 4.23 2.68 27.81; 1.08 2.68 27.81; -0.20 4.11 27.70; -0.20 1.26 27.70; 1.07 -0.17 27.59; 4.23 -0.17 27.59; 2.65 2.69 26.69; 5.50 1.11 25.79; 5.50 4.26 25.79; 4.08 -0.17 25.68; 1.23 -0.17 25.68; 2.65 4.27 25.57; 2.65 1.11 25.57; 5.51 2.68 24.67; 1.38 -0.17 23.77; 3.92 -0.17 23.77; 2.65 1.26 23.66; 2.65 4.11 23.66; 3.93 2.70 23.55; 1.39 2.70 23.55; 5.50 5.49 22.65; 2.66 3.96 21.74; 2.66 1.42 21.76; 1.24 2.70 21.63; 4.08 2.69 21.65; -0.18 1.41 21.60; -0.19 3.92 21.50; 2.71 -0.15 20.62; 4.22 2.62 19.70; 1.07 2.60 19.70; 5.42 4.07 19.53; 5.49 1.19 19.79; 1.09 5.49 19.49; 4.32 -0.16 19.61; 2.69 2.61 18.47; -0.04 4.07 17.67; 1.52 5.19 17.76; 2.43 0.99 17.51; 1.91 5.68 6.00; 2.48 3.97 7.94; 1.91 5.68 9.92; 2.47 3.97 11.94; 1.89 5.68 13.89; 2.51 3.96 15.88; 3.05 2.26 6.00; 3.62 0.55 7.94; 3.05 2.26 9.93; 3.62 0.55 11.92; 3.08 2.27 13.91; 3.65 0.55 15.87; 5.33 1.12 6.00; 0.20 5.11 7.94; 5.33 1.12 9.91; 0.20 5.12 11.92; 5.33 1.12 13.93; 0.15 5.14 15.79; 0.77 3.40 6.00; 1.34 1.69 7.94; 0.77 3.40 9.93; 1.34 1.69 11.92; 0.78 3.38 13.91; 1.31 1.72 15.86; 4.19 4.54 6.00; 4.76 2.83 7.94; 4.19 4.54 9.93; 4.76 2.83 11.92; 4.17 4.55 13.86; 4.76 2.84 15.98"}, "run_times": ["structure search with the learned potential PET-MAD and D3 (107 atoms): 223 s on 16 vCPUs (Intel Xeon).", "r²SCAN+rVV10 relaxation of the stack in our DFT code (107 atoms): 615 s on 16 vCPUs (AMD EPYC).", "r²SCAN+rVV10 gating of the stack with frozen ions in our DFT code (107 atoms): 596 s on 16 vCPUs (AMD EPYC).", "r²SCAN+rVV10 gating of the stack with relaxed ions in our DFT code (107 atoms): 1,396 s on 32 vCPUs (AMD EPYC).", "r²SCAN+rVV10 dielectric response of the bulk crystal in our DFT code (14 atoms): 46 s on 16 vCPUs (AMD EPYC)."]}